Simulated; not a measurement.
{"formula": "MgBeSe2", "space_group": "I-42d", "property": "point defect", "of": {"defect": "Er on Mg's site"}, "method": {"name": "HSE06 supercell at one k-point, with the atoms held where r²SCAN left them after a search in PBEsol, and corrected for its size, with the 4f electrons of Er held in the core, as many as Er³⁺ has", "program": "VASP 6.6.1, with our DFT code for the band gap and the permittivities, and pydefect 0.10.1 for the correction", "known_error": "This sort of defect wasn't checked systematically, but donors' levels deeper than 0.1 eV were 0.3 eV from measured ones on average, and anion vacancies' 0.5 eV; any level at which the 4f shell of Er gains or loses an electron is missing, and so is any charge that needs one."}, "notes": ["Charges from +1 to −3 were calculated, in a supercell of 48 atoms whose images lie 10.4 Å apart. There, at one mean-value k-point, away from Γ, VASP relaxed 21 defect structures with PBEsol, and then, with r²SCAN, the best at each charge that the defect held. A relaxation stops, often at its first step in the second functional, once it is predicted to gain under 4 meV more in the first or 8 meV in the second, and that gain is counted. One that runs out of steps may have up to 50 meV left. The size correction (after Kumagai and Oba) uses a static permittivity of 7.5 to 7.7 by axis.", "The 4f electrons of Er are held in the core, so any band edge, level or trapping that they would bring is left out.", "This Er has its usual valence at a charge of +1, so at −1 the last electrons may be trapped on the host's atoms beside it. Only the nearest neighbours are listed, so longer bonds may be left out.", "The remaining notes are on the crystal's structure and ground state.", "The gap in r²SCAN is typically 20 to 30% too narrow, by our tests."], "caution": "Some of these results are doubtful; see the notes after them.", "structure": {"cell": {"a": 5.644, "c": 10.715}, "sites": [["Mg", "4a", 0, 0, 0], ["Be", "4b", 0, 0, 0.5], ["Se", "8d", 0.2962, 0.25, 0.125]], "relaxed_in": "r²SCAN", "starting_structure": "a calculated one from the Alexandria database"}, "values": {"host_band_gap_eV": 3.65, "stable_charges": null, "transition_levels": [{"charges": "+1/-1", "above_valence_band_eV": null, "below_conduction_band_eV": null}]}, "ground_state": {"method": "r²SCAN", "program": "our DFT code", "energy_above_hull_meV_per_atom": 44, "magnetic_order": "none"}, "notes_on_the_results": {"notes": ["VASP then ran HSE06 on four of the defect's structures and on the perfect cell, with the atoms held. Those are the states that were stable in r²SCAN or might become so, and the hybrid hasn't tested any other charge. The valence-band top is the perfect cell's highest level, moved by r²SCAN's step from its k-point to the true top, and the gap of 3.6 eV is HSE06's by our DFT code.", "As the Fermi level rises through the gap, the defect's charge seems to go from +1 to −1. (+1/−1) isn't settled: at a charge of 0, the study in r²SCAN, with self-interaction taken out, traps its electron, and the hybrid binds it less than that study does, and by under 0.6 eV if at all, on a structure from that study. Whatever that state's energy, the charges +1 and −1 cross 3.37 eV above the valence-band top and 0.27 eV below the conduction-band bottom, so the donor level is at least that deep. The charge of −1 may not be stable at all, since the state at a charge of 0 may lie lower.", "Counting from the valence-band top, the study from r²SCAN's energies, in the same gap, has (+1/0) at 3.09 eV. That study's energy at a charge of 0 isn't plain r²SCAN's, whose self-interaction tends to spread a carrier. The trapped electron's energy is taken from its orbital, as calculated in the same structure without that carrier.", "At a charge of +1, it has 4 Se at 2.68 Å, where Mg had 4 Se at 2.57 Å. At a charge of −1, it has 4 Se at 2.70 to 2.90 Å and 1 Be at 2.76 Å, where Mg had 4 Se at 2.57 Å, and lies 0.4 Å off the site, and one Be atom has moved 1.2 Å towards the defect's site.", "With self-interaction taken out, the study in r²SCAN traps an electron 0.56 eV from the conduction-band bottom, at a charge of 0. Methods can differ by half an eV or more on such a carrier, even on one structure.", "These further numbers aren't settled. A state at a charge of 0 isn't counted, since a carrier is bound less than in r²SCAN with its self-interaction taken out. If it is counted, then by HSE06's own states, at +1, 0 and −1, the metastable (+1/0) lies 0.22 eV below the conduction-band bottom.", "No starting structure put a second electron into the first one's distortion, so a state with two may lie lower than any here, which would deepen its level or add one.", "HSE06 often makes so wide a gap too narrow, by a few tenths of an eV or, in the widest, by over 2 eV, so levels may lie further from one edge or both than is given, and one just inside the true gap may be missed."]}, "run_times": {"this_property": ["Our DFT code, r²SCAN single point (8 atoms, 75 k-points): 3 s on 4 vCPUs (Intel Xeon 6975P-C).", "Our DFT code, HSE06 single point with band energies (8 atoms, 32 k-points, bands at 1 k-point): 23 s on 16 vCPUs (AMD EPYC).", "Our DFT code, r²SCAN single point with band energies (8 atoms, 5×5×5 k-mesh, bands at 4 k-points): 10 s on 4 vCPUs (AMD EPYC).", "Our DFT code, r²SCAN DFPT Γ-point phonons, permittivity and Born charges with their ground state (8 atoms, 75 k-points, further k-points of its own for the field's response): 20 s on 16 vCPUs (AMD EPYC).", "pydefect, finite-size charge corrections, 32 runs: 2 to 4 s each on 4 vCPUs (AMD EPYC), summing to 92 s.", "Its runs, timed or not, include those on the perfect crystal, and the semilocal search for the defect's structures."]}}